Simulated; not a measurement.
{"formula": "Sr7YbIr2O12", "space_group": "R32", "property": "electric field gradients and quadrupole couplings", "method": {"name": "r²SCAN", "program": "dft", "known_error": "These runs use the DFT code's usual PAW data, as the ground state did."}, "notes": ["The gradients are for atoms at rest. Vzz is the tensor's principal value of largest size. A coupling is the size of eQVzz/h, for the isotope's tabulated quadrupole moment Q (Stone, IAEA, INDC(NDS)-0833, 2021). A site's number counts its element's sites in the structure's order.", "Spin–orbit coupling is left out, which can move the gradients at and beside Yb and Ir. In our tests it moved some heavy elements' by next to nothing, and Bi's in Bi₂Se₃ by over half.", "The gradients are those of the magnetic state, whose order, uneven filling of the orbitals or slight distortion can give a site a gradient or an asymmetry that the structure's symmetry forbids. Where it makes a site's atoms differ, the largest is given. An NQR line leaves out the hyperfine field of that order, which would split it.", "The gradient at Ir depends on how its open d shell is filled, which spin–orbit coupling, left out here, can change. In our tests on four salts of Fe with nearly degenerate d orbitals, the splittings were mostly 1.6 to 3 times too large.", "The remaining notes are on the crystal's structure and ground state.", "r²SCAN binds trivalent Yb too weakly, by about 0.6 eV for each Yb atom beyond its usual error, and divalent YbCl₂ by 0.4, in our tests against measurement. It also puts Yb's filled 4f levels too high, which narrows the gap of a compound of divalent Yb or closes it.", "r²SCAN can give a metal moments that are too large, or that the real one lacks, and can choose the wrong order."], "caution": "The crystal's structure or ground state is in some doubt; see the notes after the results.", "structure": {"cell": {"a": 9.764, "c": 11.58}, "sites": [["Sr", "3a", 0, 0, 0], ["Sr", "9d", 0.3651, 0, 0], ["Sr", "9e", 0.6325, 0, 0.5], ["Yb", "3b", 0, 0, 0.5], ["Ir", "6c", 0, 0, 0.2561], ["O", "18f", 0.0246, 0.8445, 0.6358], ["O", "18f", 0.0247, 0.1827, 0.1523]], "relaxed_in": "r²SCAN", "starting_structure": "a guess, made by putting other elements into another crystal's structure, and relaxing or resizing it with learned potentials"}, "values": {"sites": {"Sr1": {"Vzz_1e21_V_per_m2": -18.1, "asymmetry": 0.0, "isotope": "87Sr", "quadrupole_coupling_size_MHz": 133, "highest_NQR_line_MHz": 22.2}, "Sr2": {"Vzz_1e21_V_per_m2": -7.4, "asymmetry": 0.07, "isotope": "87Sr", "quadrupole_coupling_size_MHz": 54.6, "highest_NQR_line_MHz": 9.09}, "Sr3": {"Vzz_1e21_V_per_m2": 5.78, "asymmetry": 0.39, "isotope": "87Sr", "quadrupole_coupling_size_MHz": 42.6, "highest_NQR_line_MHz": 7.02}, "Yb": {"Vzz_1e21_V_per_m2": null}, "Ir": {"Vzz_1e21_V_per_m2": -2.19, "asymmetry": 0.0, "Vzz_axis": "along c", "isotope": "191Ir", "quadrupole_coupling_size_MHz": 43.3, "highest_NQR_line_MHz": 21.7}, "O1": {"Vzz_1e21_V_per_m2": 7.76, "asymmetry": 0.13, "isotope": "17O", "quadrupole_coupling_size_MHz": 4.8, "highest_NQR_line_MHz": 1.44}, "O2": {"Vzz_1e21_V_per_m2": 9.3, "asymmetry": 0.28, "isotope": "17O", "quadrupole_coupling_size_MHz": 5.76, "highest_NQR_line_MHz": 1.7}}}, "ground_state": {"method": "r²SCAN", "program": "dft", "energy_above_hull_meV_per_atom": 8, "magnetic_order": "ferromagnetic"}, "notes_on_the_results": {"notes": ["In 10²¹ V/m², Vzz comes out as −7.74 (asymmetry 0.00) at Yb. That isn't given as a value, since the f shell may be partly filled, and this calculation can't be relied on for which of its orbitals are filled.", "By Löwdin's projections in the DFT code, Ir's d orbitals hold 7.19 electrons, and dxy + dx²−y² − (dxz + dyz)/2 − dz² is 0.00, with z along the axis of Vzz. These counts move charge from anions to cations, so they compare only between sites with like neighbours, and to about 0.03 electron. A positive imbalance makes Vzz more positive, but uneven p orbitals, which aren't counted, often outweigh it.", "The gradient at Ir is less sure than the known error says.", "At Sr1, Sr2, Sr3, O1 and O2, a coarser mesh of k-points may change the gradient by up to a quarter, or by 0.04 × 10²¹ V/m² where it is small.", "The remaining notes are on the crystal's structure and ground state.", "The Ir ions lie on a symmetry axis and, by a rough count from the net moment, may have their d level partly filled. Uniform strains that split it led to no clearly lower state, but no run started from a Jahn–Teller distortion that alternates from ion to ion. So r²SCAN could have missed a gap that needs such a distortion, or an order of the orbitals or charges.", "The ground state's Fermi level lies about 0.5 eV below a gap of about 2.3 eV, with 2 holes between them for every 22 atoms.", "With an open 4f shell on Yb, the crystal may really have a gap: in our tests r²SCAN left none in NaYbS₂, to which HSE06 gave 2.2 eV."]}, "run_times": {"this_property": ["r²SCAN single point with electric field gradients (22 atoms, 686 k-points, spin-polarised): 2.6 min on 16 vCPUs (Intel Xeon).", "r²SCAN single point with electric field gradients on a coarser k-mesh as a check (22 atoms, 275 k-points, spin-polarised): 11 min on 4 vCPUs (Intel Xeon).", "r²SCAN single point (22 atoms, 8×8×8 k-mesh, spin-polarised): 5.9 min on 16 vCPUs (Intel Xeon).", "Together these used 3.0 vCPU-hours."]}}